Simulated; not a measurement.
{"formula": "C6H2O2N2Cl2", "space_group": "P-1", "property": "band gap", "method": {"name": "HSE06, without phonons or spin–orbit coupling, but for the values that name the coupling", "program": "dft", "known_error": ""}, "notes": ["HSE06's band edges were sought on its k-mesh, at points where the ground state's bands lie at or near their edges, and where its own levels pointed to a narrower gap. So a place that symmetry doesn't fix is usually taken from those bands, and is only rough.", "Coordinates of k are in the reciprocal axes of the conventional cell."], "structure": {"cell": {"a": 7.157, "b": 7.551, "c": 8.102, "alpha": 91.95, "beta": 110.02, "gamma": 115.98}, "sites": [["C", "2i", 0.0273, 0.2639, 0.3944], ["C", "2i", 0.0364, 0.2873, 0.0921], ["C", "2i", 0.1273, 0.3677, 0.2801], ["C", "2i", 0.1619, 0.9202, 0.6838], ["C", "2i", 0.1637, 0.9014, 0.9843], ["C", "2i", 0.2562, 0.0016, 0.8718], ["H", "2i", 0.2449, 1.0059, 0.602], ["H", "2i", 0.4068, 0.1473, 0.9265], ["O", "2i", 0.3313, 0.5699, 0.1434], ["O", "2i", 0.4527, 0.6774, 0.4491], ["N", "2i", 0.1594, 0.4081, 0.0126], ["N", "2i", 0.3115, 0.5456, 0.3165], ["Cl", "2i", 0.1357, 0.3653, 0.6197], ["Cl", "2i", 0.2828, 0.9959, 0.2121]], "relaxed_in": "r²SCAN+rVV10", "starting_structure": "a measured one from the Crystallography Open Database"}, "values": {"band_gap_eV": 2.49, "gap_type": "indirect", "valence_top_at": "near k = (−0.38, 0.56, 0.23)", "conduction_bottom_at": "zone-boundary point k = (0, 0.5, 0)", "least_direct_gap_eV": 2.55, "least_direct_gap_at": "near k = (−0.13, 0.55, 0.05)", "band_gap_with_spin_orbit_eV": 2.49}, "ground_state": {"method": "r²SCAN+rVV10", "program": "dft", "energy_above_hull_meV_per_atom": 544, "band_gap_eV": 1.85, "magnetic_order": "none"}, "notes_on_the_results": {"notes": ["Spin–orbit coupling doesn't change the gap in r²SCAN on this structure, and so is taken not to change HSE06's."]}, "run_times": {"this_property": ["HSE06 single point with band energies (28 atoms, 36 k-points, bands at 8 k-points): 80 s on 16 vCPUs (Intel Xeon).", "r²SCAN single point, 2 runs (28 atoms): 4 s (36 k-points) and 10 s (120 k-points) on 16 vCPUs (AMD EPYC).", "r²SCAN single point with band energies, 3 runs (28 atoms, 36 k-points): from 6 s (bands at 31 k-points) to 24 s (bands at 126 k-points) on 16 vCPUs, summing to 36 s.", "r²SCAN+SOC single point with band energies (28 atoms, 36 k-points, with a search for the band edges over many further k-points): 15 s on 16 vCPUs (AMD EPYC).", "Together these used 39 vCPU-minutes.", "Of these, the runs added for a study of the band edges with spin–orbit coupling (methods run: r²SCAN, r²SCAN+SOC) used 17 vCPU-minutes.", "A calculation may also rest on runs that weren't added for it."]}}